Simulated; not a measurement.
{"formula": "Cs2AgPuI6", "space_group": "C2/m", "property": "altermagnetism and spin splitting", "method": {"name": "r²SCAN+U (U = 1 eV on Pu)", "program": "dft", "known_error": "Its classing of a given order agreed with a second analysis for all 137 antiferromagnets in our tests, so it is as sure as the calculated order and structure."}, "notes": ["These values belong to the calculated collinear order, which may well not be the real one, and another order would have others.", "The values leave out spin–orbit coupling.", "The remaining notes are on the crystal's structure and ground state.", "The moments on plutonium are the spins alone, without the orbital moment, which opposes the spin and is usually as large or larger. The real moments on plutonium, and their order, may be quite different, or they may vanish. With five 5f electrons plutonium's real moment is about 1 μB at most, and with six it is zero, so a larger spin here doesn't mean a larger real moment.", "An order of f orbitals can distort a crystal far more here than it really does.", "r²SCAN+U can choose the wrong magnetic order, or give one to a crystal that really has none."], "caution": "The crystal's structure or ground state is in some doubt; see the notes after the results.", "values": {"is_altermagnet": false, "largest_spin_moment_within_a_sphere_μB": 4.92}, "structure": {"cell": {"a": 14.649, "b": 8.545, "c": 7.249, "beta": 94.56}, "sites": [["Cs", "4i", 0.3372, 0, 0.2528], ["Ag", "2a", 0, 0, 0], ["Pu", "2c", 0, 0, 0.5], ["I", "4i", 0.1682, 0, 0.7893], ["I", "8j", 0.0874, 0.2548, 0.2666]], "relaxed_in": "r²SCAN+U (U = 1 eV on Pu)", "starting_structure": "a calculated one from the Alexandria database"}, "ground_state": {"method": "r²SCAN+U", "program": "dft", "energy_above_hull_meV_per_atom": 0, "magnetic_order": "antiferromagnetic", "kind_of_order_is_decided_in_this_method": false}, "notes_on_the_results": {"notes": ["In the calculated order, spins are parallel out to 7.25 Å, and opposed in all of the Pu–Pu pairs at 8.48 Å and in none at 8.55 Å. The real crystal's pattern can be another.", "It isn't an altermagnet, since a translation takes one spin's atoms to the other's, which makes the two spins' bands the same at every k-point. None of the orders that were searched is one.", "The remaining notes are on the crystal's structure and ground state.", "The crystal's relaxation began in space group P-3m1 with 10 atoms in the primitive cell, and didn't keep that symmetry.", "The magnetic order is undecided, since the lowest states are too close to rank with confidence. The spins lie 7.2 Å or more apart and hardly couple, so they would be paramagnetic at all but the lowest temperatures."]}}